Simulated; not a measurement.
{"formula": "HfO2", "space_group": "Pbca", "property": "Raman spectrum", "method": {"name": "harmonic modes at Γ, from force constants, Born charges and Raman tensors by perturbation theory in r²SCAN, with Placzek's formula for a powder's areas at 532 nm and 300 K, off resonance", "program": "The DFT code, with our own scripts for the modes, their symmetries and their areas", "known_error": "In our tests on 40 insulators, half of 110 measured Raman lines were met within 1.4%, and nine in ten within 7%; the line of largest area was the one that is measured strongest in 8 of 10 crystals (whose spectra we took from memory), and no efficiency was set against a measured one."}, "notes": ["Strongest means of largest area. Widths aren't calculated, and a narrow line may stand taller.", "Only a few kinds of bond are examined in naming a mode's motion, so it may also stretch others.", "The values leave out spin–orbit coupling.", "The remaining notes are on the crystal's structure and ground state.", "The measured crystal that matches it was made under high pressure, and may be only metastable at normal pressure.", "A real form can lie above another if it is made at high pressure or temperature. DFT can also misrank two forms, as r²SCAN puts rutile above anatase, and hcp Co above bcc.", "The gap in r²SCAN is typically 20 to 30% too narrow, by our tests."], "values": {"lines_allowed_by_symmetry": 36, "strongest_line_cm-1": 363, "strongest_line_percent_of_area": 22, "strongest_line_efficiency_1e-9_per_cm_per_sr": 110, "total_efficiency_1e-9_per_cm_per_sr": 510, "lines": [{"frequency_cm-1": 111, "symmetry": "B2g", "area_percent_of_strongest": 3, "kinetic_energy_and_motion": "Hf 94%"}, {"frequency_cm-1": 112, "symmetry": "Ag", "area_percent_of_strongest": 11, "kinetic_energy_and_motion": "Hf 86%"}, {"frequency_cm-1": 127, "symmetry": "B3g", "area_percent_of_strongest": "<1", "kinetic_energy_and_motion": "Hf 99%"}, {"frequency_cm-1": 133, "symmetry": "B2g", "area_percent_of_strongest": 5, "kinetic_energy_and_motion": "Hf 95%"}, {"frequency_cm-1": 136, "symmetry": "Ag", "area_percent_of_strongest": 8, "kinetic_energy_and_motion": "Hf 99%"}, {"frequency_cm-1": 141, "symmetry": "B1g", "area_percent_of_strongest": 1, "kinetic_energy_and_motion": "Hf 99%"}, {"frequency_cm-1": 158, "symmetry": "B3g", "area_percent_of_strongest": 11, "kinetic_energy_and_motion": "Hf 98%"}, {"frequency_cm-1": 172, "symmetry": "B1g", "area_percent_of_strongest": 6, "kinetic_energy_and_motion": "Hf 93%"}, {"frequency_cm-1": 193, "symmetry": "B1g", "area_percent_of_strongest": "<1", "kinetic_energy_and_motion": "Hf 97%"}, {"frequency_cm-1": 202, "symmetry": "Ag", "area_percent_of_strongest": 37, "kinetic_energy_and_motion": "O 82%, Hf 18%"}, {"frequency_cm-1": 216, "symmetry": "B3g", "area_percent_of_strongest": 2, "kinetic_energy_and_motion": "Hf 99%"}, {"frequency_cm-1": 247, "symmetry": "B2g", "area_percent_of_strongest": "<1", "kinetic_energy_and_motion": "Hf 97%"}, {"frequency_cm-1": 258, "symmetry": "Ag", "area_percent_of_strongest": 2, "kinetic_energy_and_motion": "Hf 93%"}, {"frequency_cm-1": 259, "symmetry": "B2g", "area_percent_of_strongest": "<1", "kinetic_energy_and_motion": "O 91%"}, {"frequency_cm-1": 310, "symmetry": "B1g", "area_percent_of_strongest": 3, "kinetic_energy_and_motion": "O 99%"}, {"frequency_cm-1": 311, "symmetry": "Ag", "area_percent_of_strongest": 21, "kinetic_energy_and_motion": "O 99%; stretches Hf–O"}, {"frequency_cm-1": 314, "symmetry": "B3g", "area_percent_of_strongest": 2, "kinetic_energy_and_motion": "O 98%"}, {"frequency_cm-1": 320, "symmetry": "B1g", "area_percent_of_strongest": "<1", "kinetic_energy_and_motion": "O 98%; stretches Hf–O"}, {"frequency_cm-1": 325, "symmetry": "B2g", "area_percent_of_strongest": 13, "kinetic_energy_and_motion": "O 97%; stretches Hf–O"}, {"frequency_cm-1": 363, "symmetry": "Ag", "area_percent_of_strongest": 100, "kinetic_energy_and_motion": "O 98%; stretches Hf–O"}, {"frequency_cm-1": 420, "symmetry": "Ag", "area_percent_of_strongest": 38, "kinetic_energy_and_motion": "O 99%; stretches Hf–O"}, {"frequency_cm-1": 433, "symmetry": "B3g", "area_percent_of_strongest": "<1", "kinetic_energy_and_motion": "O 100%"}, {"frequency_cm-1": 452, "symmetry": "B1g", "area_percent_of_strongest": 10, "kinetic_energy_and_motion": "O 99%; stretches Hf–O"}, {"frequency_cm-1": 461, "symmetry": "B3g", "area_percent_of_strongest": 17, "kinetic_energy_and_motion": "O 100%; stretches Hf–O"}, {"frequency_cm-1": 496, "symmetry": "B2g", "area_percent_of_strongest": 2, "kinetic_energy_and_motion": "O 99%"}, {"frequency_cm-1": 504, "symmetry": "B1g", "area_percent_of_strongest": 11, "kinetic_energy_and_motion": "O 98%"}, {"frequency_cm-1": 566, "symmetry": "Ag", "area_percent_of_strongest": 8, "kinetic_energy_and_motion": "O 100%; stretches Hf–O"}, {"frequency_cm-1": 567, "symmetry": "B2g", "area_percent_of_strongest": 36, "kinetic_energy_and_motion": "O 99%; stretches Hf–O"}, {"frequency_cm-1": 576, "symmetry": "B1g", "area_percent_of_strongest": 35, "kinetic_energy_and_motion": "O 100%; stretches Hf–O"}, {"frequency_cm-1": 580, "symmetry": "B3g", "area_percent_of_strongest": 1, "kinetic_energy_and_motion": "O 100%; stretches Hf–O"}, {"frequency_cm-1": 617, "symmetry": "B2g", "area_percent_of_strongest": "<1", "kinetic_energy_and_motion": "O 100%; stretches Hf–O"}, {"frequency_cm-1": 617, "symmetry": "Ag", "area_percent_of_strongest": 25, "kinetic_energy_and_motion": "O 99%; stretches Hf–O"}, {"frequency_cm-1": 656, "symmetry": "B3g", "area_percent_of_strongest": 32, "kinetic_energy_and_motion": "O 100%; stretches Hf–O"}, {"frequency_cm-1": 692, "symmetry": "B3g", "area_percent_of_strongest": "<1", "kinetic_energy_and_motion": "O 100%; stretches Hf–O"}, {"frequency_cm-1": 702, "symmetry": "B2g", "area_percent_of_strongest": 6, "kinetic_energy_and_motion": "O 100%; stretches Hf–O"}, {"frequency_cm-1": 784, "symmetry": "B1g", "area_percent_of_strongest": 1, "kinetic_energy_and_motion": "O 95%; stretches Hf–O"}], "optical_modes_by_where_symmetry_allows_them": {"Raman": "9Ag + 9B1g + 9B2g + 9B3g", "infrared": "8B1u + 8B2u + 8B3u", "neither Raman nor infrared": "9Au"}, "mean_electronic_permittivity": 4.73}, "measured": ["Measured on HfO2 (phase not stated): electronic permittivity 4 (from refractive index squared).", "Measured on HfO2 (phase not stated): electronic permittivity 4 (refractive index squared)."], "structure": {"cell": {"a": 5.063, "b": 10.012, "c": 5.23}, "sites": [["Hf", "8c", 0.2453, 0.1155, 0.0351], ["O", "8c", 0.0023, 0.0229, 0.7385], ["O", "8c", 0.1275, 0.7102, 0.3742]], "relaxed_in": "r²SCAN", "starting_structure": "a measured one from the Crystallography Open Database"}, "ground_state": {"method": "r²SCAN", "program": "dft", "energy_above_hull_meV_per_atom": 15, "magnetic_order": "none"}, "notes_on_the_results": {"notes": ["In the vibration at 363 cm⁻¹, with the largest move of an atom taken as 0.1 Å, the first-order changes of length include −0.08 to +0.08 Å for Hf–O (2.04 to 2.21 Å long, and changing most at 2.16).", "A separate calculation of its harmonic spectrum, by frozen waves, found no imaginary mode at its own wavevectors.", "The remaining notes are on the crystal's structure and ground state.", "The crystal lies 15 meV per atom above another structure of this formula, a measured one (COD 1528988) in space group P2_1/c."]}, "run_times": {"this_property": ["r²SCAN DFPT Γ-point phonons, permittivity and Born charges with their ground state (24 atoms, 48 k-points, further k-points of its own for the field's response): 2.5 min on 4 vCPUs (AMD EPYC 9R05).", "r²SCAN DFPT Raman tensors and χ⁽²⁾ with their ground state (24 atoms, 18 k-points, 32-point k-mesh for the density and further k-points of its own for the field's response): 84 s on 16 vCPUs (AMD EPYC).", "Together these used 33 vCPU-minutes."]}}